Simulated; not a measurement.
{"material": "amorphous Ti₀.₆Y₀.₄O₁.₈ on SiGe", "family": "amorphous insulators on silicon, germanium and other cubic channels", "design": {"channel": "SiGe", "host": "Ti", "guest": "Y", "share": 0.4, "nitrogen": 0}, "what": "one cell of amorphous Ti₀.₆Y₀.₄O₁.₈", "formula": "Ti21Y14O63", "method": "Quenched from the melt with the learned potential PET-MAD, which also gave the vibrations, and relaxed with its cell in r²SCAN (our DFT code). The gap with vibrations is from one snapshot, so its difference from the gap at rest is noisy. A gap is at Γ. It passes over one filled level for every 20 anions, and up to as many empty ones that are spread over fewer than ten atoms. The optical permittivity is from r²SCAN in VASP.", "check_against_measurements": {"summary": "This method failed its check, against internal photoemission from one group on 12 channels and photoemission from seven groups on silicon. Between channels, a change in the insulator's conduction edge over the channel's valence edge was 0.68 eV off (root mean square), where 0.5 was allowed and predicting no change gives 0.70. A change of insulator was 0.69 eV off for electrons, against 0.64, and 0.87 for holes, against 0.92. Without silica, both were about twice as far off as predicting no change. Against internal photoemission, the conduction edges of insulators other than silica lay 0.5 eV too low on silicon, on average, and 0.5 eV too high on germanium. Barriers for holes were 0.7 eV too high on average, and Al₂O₃'s and HfO₂'s on silicon 0.9 to 2.3 eV too high. Nine of the alloy channels weren't compared, SiGe among them. The channel's gap, which the barrier for electrons subtracts, is unchecked, as are the density, the permittivity and the bonds.", "properties": {}}, "caveats": ["By our own rule, a cell is partly crystallised if its cations' strongest Bragg peak is over half a perfect crystal's. Glassy ones have 0.15 to 0.4 of it, and some lie between.", "The hybrid's gaps of these glasses can miss those of real films by about 2 eV either way. Silica's is 9.9 eV against a measured 8.9 (Afanas'ev and Stesmans, 2000)."], "quench_ps": 14.1, "partly_crystallised": false, "density_g_cm3": 4.268, "optical_permittivity_zz": 4.312, "gap_ev": {"r2scan": 3.539, "hse06": 4.702, "dielectric_dependent_pbe0": 5.294, "dielectric_dependent_pbe0_with_vibrations": 5.266}, "cations": {"Ti": {"anions_around": 5.333, "median_bond_angstrom": 1.914}, "Y": {"anions_around": 6.929, "median_bond_angstrom": 2.328}}, "largest_force_left_ev_angstrom": 0.039, "structure_from_learned_potential": {"lattice_angstrom": [[10.83, 0.0, 0.0], [0.0, 10.83, 0.0], [0.0, 0.0, 10.83]], "sites_fractional": [["Ti", 0.7192, 0.1566, 0.1505], ["O", 0.5027, 0.2673, 0.5717], ["O", 0.4249, 0.83, 0.7851], ["O", 0.5613, 0.5123, 0.7786], ["Ti", 0.5692, 0.9619, 0.3819], ["Y", 0.3093, 0.0155, 0.5219], ["Y", 0.3176, 0.9997, 0.8717], ["Ti", 0.9535, 0.3152, 0.1679], ["O", 0.5482, 0.5709, 0.5024], ["O", 0.2654, 0.6373, 0.8261], ["O", 0.1262, 0.6796, 0.6101], ["Ti", 0.4736, 0.6575, 0.3714], ["O", 0.1535, 0.1905, 0.8527], ["O", 0.4286, 0.0623, 0.6999], ["O", 0.4017, 0.3401, 0.3711], ["Y", 0.2318, 0.4298, 0.2688], ["Ti", 0.7657, 0.0898, 0.8428], ["O", 0.0806, 0.2776, 0.3206], ["Ti", 0.1562, 0.7269, 0.9618], ["Y", 0.9583, 0.6054, 0.237], ["O", 0.6705, 0.0044, 0.2294], ["O", 0.8611, 0.2448, 0.8106], ["O", 0.5695, 0.4235, 0.0189], ["O", 0.9253, 0.9488, 0.2617], ["Y", 0.6747, 0.4453, 0.2034], ["Ti", 0.02, 0.2502, 0.7568], ["O", 0.3502, 0.3575, 0.727], ["O", 0.7801, 0.4834, 0.6535], ["Y", 0.6027, 0.8921, 0.0776], ["Ti", 0.3408, 0.3565, 0.5407], ["Ti", 0.7685, 0.6823, 0.988], ["O", 0.8923, 0.1808, 0.4695], ["O", 0.0576, 0.4373, 0.1302], ["O", 0.5851, 0.2416, 0.208], ["Ti", 0.5451, 0.2421, 0.4035], ["Ti", 0.1512, 0.1419, 0.2284], ["O", 0.5332, 0.5745, 0.2501], ["Ti", 0.4754, 0.2183, 0.7386], ["O", 0.0914, 0.4089, 0.8113], ["O", 0.8875, 0.747, 0.6361], ["Ti", 0.8561, 0.7657, 0.4759], ["O", 0.1373, 0.0686, 0.405], ["O", 0.417, 0.9598, 0.0503], ["O", 0.7323, 0.8797, 0.4285], ["O", 0.8698, 0.4168, 0.2784], ["Y", 0.4406, 0.2689, 0.0651], ["Y", 0.0057, 0.9034, 0.7065], ["O", 0.0524, 0.7325, 0.0975], ["O", 0.1663, 0.8955, 0.955], ["O", 0.6596, 0.3598, 0.3992], ["O", 0.2794, 0.2312, 0.1793], ["O", 0.0444, 0.1148, 0.6506], ["Y", 0.3118, 0.8365, 0.1918], ["O", 0.0974, 0.5395, 0.3633], ["Y", 0.9768, 0.5778, 0.728], ["Ti", 0.0586, 0.2043, 0.5016], ["O", 0.8207, 0.6128, 0.421], ["O", 0.8324, 0.5694, 0.8781], ["O", 0.0347, 0.1605, 0.1077], ["O", 0.4972, 0.9037, 0.5293], ["O", 0.35, 0.7046, 0.5488], ["O", 0.2135, 0.9076, 0.6847], ["O", 0.3128, 0.6338, 0.3124], ["O", 0.681, 0.9844, 0.7474], ["O", 0.4409, 0.0743, 0.3696], ["Ti", 0.0648, 0.912, 0.3588], ["O", 0.8005, 0.3058, 0.0687], ["Ti", 0.5535, 0.8825, 0.6886], ["Ti", 0.8245, 0.039, 0.3868], ["O", 0.1534, 0.9665, 0.1987], ["Ti", 0.6343, 0.5776, 0.6447], ["O", 0.6943, 0.0727, 0.9978], ["Ti", 0.2751, 0.7403, 0.6893], ["O", 0.9132, 0.0079, 0.8607], ["O", 0.3111, 0.4154, 0.9951], ["O", 0.3056, 0.6948, 0.0529], ["Y", 0.9859, 0.9425, 0.0579], ["O", 0.7848, 0.6004, 0.1298], ["O", 0.5013, 0.8211, 0.2848], ["Y", 0.4394, 0.5832, 0.9399], ["O", 0.8443, 0.1664, 0.2539], ["O", 0.2413, 0.2218, 0.5411], ["O", 0.3845, 0.1972, 0.8928], ["O", 0.0112, 0.3449, 0.5963], ["O", 0.8074, 0.839, 0.0279], ["O", 0.015, 0.7471, 0.3868], ["O", 0.0337, 0.7343, 0.8382], ["Ti", 0.1881, 0.6585, 0.4495], ["O", 0.2565, 0.4874, 0.5046], ["O", 0.6012, 0.7075, 0.9837], ["Ti", 0.242, 0.3393, 0.8602], ["O", 0.6414, 0.7421, 0.6766], ["O", 0.225, 0.843, 0.3966], ["Y", 0.7188, 0.3976, 0.8717], ["O", 0.6257, 0.2245, 0.8071], ["O", 0.6638, 0.105, 0.4381], ["Y", 0.839, 0.3959, 0.4771], ["O", 0.9485, 0.9436, 0.4937]]}, "structure_after_r2scan": {"lattice_angstrom": [[10.899, 0.026, 0.059], [0.026, 10.7, 0.212], [0.059, 0.212, 10.874]], "sites_fractional": [["Ti", 0.7205, 0.1595, 0.1502], ["O", 0.5009, 0.2625, 0.5653], ["O", 0.4273, 0.8209, 0.7873], ["O", 0.5571, 0.5142, 0.778], ["Ti", 0.5699, 0.9603, 0.3827], ["Y", 0.3097, 0.0138, 0.5204], ["Y", 0.3194, 0.9967, 0.8701], ["Ti", 0.9514, 0.3225, 0.1686], ["O", 0.5484, 0.5674, 0.5005], ["O", 0.2645, 0.6344, 0.8299], ["O", 0.1257, 0.6776, 0.6134], ["Ti", 0.4725, 0.6537, 0.3687], ["O", 0.1615, 0.1818, 0.85], ["O", 0.4313, 0.0582, 0.6998], ["O", 0.4, 0.3436, 0.3664], ["Y", 0.229, 0.4339, 0.265], ["Ti", 0.7666, 0.0893, 0.8412], ["O", 0.079, 0.2809, 0.3197], ["Ti", 0.1538, 0.7257, 0.9663], ["Y", 0.9535, 0.6115, 0.2437], ["O", 0.6714, 0.004, 0.228], ["O", 0.8646, 0.2469, 0.8145], ["O", 0.5678, 0.4247, 0.0181], ["O", 0.9263, 0.9533, 0.2635], ["Y", 0.6739, 0.4467, 0.2003], ["Ti", 0.0233, 0.2431, 0.759], ["O", 0.3535, 0.3533, 0.7192], ["O", 0.7759, 0.4798, 0.6587], ["Y", 0.6054, 0.8932, 0.0787], ["Ti", 0.3403, 0.3533, 0.5349], ["Ti", 0.7705, 0.6866, 0.9864], ["O", 0.8918, 0.1806, 0.4712], ["O", 0.0553, 0.4473, 0.1303], ["O", 0.5848, 0.2426, 0.2061], ["Ti", 0.5439, 0.2421, 0.3991], ["Ti", 0.1475, 0.1455, 0.2286], ["O", 0.5301, 0.5751, 0.2455], ["Ti", 0.4792, 0.2157, 0.7354], ["O", 0.0946, 0.4021, 0.8065], ["O", 0.8893, 0.7454, 0.6432], ["Ti", 0.8566, 0.7667, 0.4838], ["O", 0.1362, 0.069, 0.4056], ["O", 0.4181, 0.9555, 0.0483], ["O", 0.7332, 0.8799, 0.4312], ["O", 0.8683, 0.4207, 0.2807], ["Y", 0.4394, 0.2672, 0.0639], ["Y", 0.0093, 0.9, 0.7095], ["O", 0.0539, 0.7384, 0.1043], ["O", 0.1627, 0.8963, 0.9511], ["O", 0.6592, 0.3599, 0.3957], ["O", 0.2765, 0.2346, 0.1787], ["O", 0.0452, 0.1112, 0.6515], ["Y", 0.3105, 0.8344, 0.1911], ["O", 0.0977, 0.5413, 0.3624], ["Y", 0.9749, 0.5726, 0.7335], ["Ti", 0.057, 0.2066, 0.5019], ["O", 0.8228, 0.6126, 0.4286], ["O", 0.8307, 0.5681, 0.8811], ["O", 0.032, 0.1681, 0.1086], ["O", 0.4972, 0.9035, 0.5313], ["O", 0.349, 0.7011, 0.5492], ["O", 0.2162, 0.9049, 0.6842], ["O", 0.3115, 0.6368, 0.3128], ["O", 0.677, 0.9784, 0.7595], ["O", 0.4427, 0.0755, 0.3674], ["Ti", 0.0652, 0.913, 0.3607], ["O", 0.8004, 0.3142, 0.0698], ["Ti", 0.553, 0.8812, 0.6914], ["Ti", 0.8252, 0.0413, 0.388], ["O", 0.1535, 0.9688, 0.1987], ["Ti", 0.6321, 0.5769, 0.6424], ["O", 0.6983, 0.0796, 0.9976], ["Ti", 0.2733, 0.7347, 0.6886], ["O", 0.9154, 0.0086, 0.8581], ["O", 0.313, 0.4126, 0.9849], ["O", 0.3032, 0.6924, 0.0541], ["Y", 0.9872, 0.9474, 0.0593], ["O", 0.784, 0.6069, 0.1323], ["O", 0.5005, 0.8217, 0.2867], ["Y", 0.4407, 0.5891, 0.9374], ["O", 0.841, 0.172, 0.2563], ["O", 0.2401, 0.2189, 0.5386], ["O", 0.392, 0.1939, 0.8917], ["O", 0.0096, 0.3435, 0.596], ["O", 0.8103, 0.8431, 0.0285], ["O", 0.0137, 0.7474, 0.393], ["O", 0.0336, 0.727, 0.8438], ["Ti", 0.1871, 0.6568, 0.4514], ["O", 0.254, 0.4868, 0.5042], ["O", 0.6047, 0.7123, 0.9811], ["Ti", 0.2469, 0.3353, 0.8538], ["O", 0.6441, 0.7426, 0.6682], ["O", 0.2238, 0.8425, 0.3975], ["Y", 0.7166, 0.3985, 0.8717], ["O", 0.6315, 0.2259, 0.7956], ["O", 0.6631, 0.104, 0.4355], ["Y", 0.8336, 0.3967, 0.4806], ["O", 0.9474, 0.9418, 0.4955]]}, "run_times": ["r²SCAN and HSE06 on the channel's crystal in our DFT code (8 atoms): 40 s on 16 vCPUs (AMD EPYC).", "melt, quench and vibrations of the glass with PET-MAD, 6 runs (98 atoms): 1,936 to 2,183 s each on 4 vCPUs (AMD EPYC).", "r²SCAN relaxation of the glass in our DFT code, 6 runs (98 atoms): 217 to 572 s each on 16 vCPUs (AMD EPYC, Intel Xeon).", "levels of the glass in our DFT code, once with HSE06 and twice with dielectric-dependent PBE0, 6 runs (98 atoms): 278 to 451 s each on 16 vCPUs (AMD EPYC).", "melt and quench of the insulator on the channel with PET-MAD, 10 runs (216 atoms): 794 to 1,405 s each on 16 vCPUs (AMD EPYC).", "r²SCAN relaxation of the stack in our DFT code, 10 runs (216 atoms): 167 to 406 s each on 16 vCPUs (AMD EPYC, Intel Xeon)."]}